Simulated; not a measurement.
{"material": "amorphous ZrO₂", "defect": "As in place of O", "method": "These results are calculated by density functional theory, in the hybrid HSE06 unless a key names another functional. The film is modelled by 6 periodic cells, with no surface, which were chosen from 12 for a low energy and a wide gap. First the learned potential PET-MAD-S 1.6 quenched them from the melt at about 70 K/ps, with springs to keep hot anions from pairing. r²SCAN then aged each by keeping whichever of over 100 local disturbances lowered it, and r²SCAN+rVV10 relaxed it to zero stress. Plain r²SCAN then relaxed its atoms once more. Each site is a random O atom of a cell. The film only relaxes about the defect, and isn't melted or annealed with it, so an impurity that was there during growth may be bonded otherwise. Our plane-wave PAW DFT code relaxed each charge at fixed volume and spin, first in r²SCAN (500 eV) from distorted starts and from the neighbouring charges' structures, and then in HSE06 (450 eV) from the best of those, at Γ. Spin–orbit coupling and zero-point motion are left out. Charged cells have Kumagai and Oba's correction, and vertical levels that of Gake et al., both in our own code, with the film's dielectric constants from perturbation theory in r²SCAN, at Γ in one to three of its cells.", "known_error": "In our tests, mostly on vacancies, H and main-group guests in oxides and nitrides, a site's thermodynamic level in HSE06 moved by 0.05 eV in VASP at the same structures (root mean square), by 0.2 in a cell four times as large, and by 0.2 with 60% more starts, which moved a mean of six sites by 0.1. Most hardly moved, and a few by 1 eV or more. Those starts moved HSE06's vertical levels by 0.4 eV, and formation energies in both HSE06 and r²SCAN by 0.2, apart from two sites in Si₃N₄. Where we compared them, HSE06's gaps of such cells lay from about 1.5 eV under measured ones (SiO₂ and AlN) to about 1 over (Nb₂O₅), so whether a level near an edge is in a real film's gap isn't settled.", "check_against_measurements": "In HSE06, eleven vertical levels in amorphous oxides were 0.9 eV from measured absorption, photoemission and detrapping energies (root mean square), which misses our bar of 0.6, though an absorption also has the attraction that these leave out. The error in a change was 1.2 eV, against 2.1 for predicting none. HSE06's thermodynamic levels in two silicate glasses failed against redox potentials in melts: under 80% of pairs were in order, and changes were worse than predicting none. A melt compensates each charge and these cells don't, and the errors follow the defect's charge, by about 1 eV for each unit.", "definitions": "A level is the Fermi level at which two relaxed charges are equal in energy, whatever barrier lies between them. A vertical level keeps the atoms of its first charge, and has no attraction between electron and hole. Each method's edges are its own highest filled and lowest empty levels of the same cell with nothing added. They can be tail states, and they and the film's own traps can lie on the miscoordinated atoms that a fast quench leaves. U is the level at which a charge gains an electron less that at which it loses one. It is given only at sites where every carrier is on or beside the defect, so its mean needn't be the difference of the mean levels. A carrier counts as spread if under about half of it lies in a sphere of 15 atoms' volume. So small a cell can't hold a shallow, hydrogen-like state. A state with no unpaired electron is spin-restricted. Each method has its own state of each charge, which is the lowest that it found, except that one with a spread carrier has to be 0.7 eV lower to count, and one with a carrier trapped elsewhere 0.5 eV. Charges that weren't tried can be lower, as the film itself can trap further carriers. A bond is any contact within 0.45 Å of the covalent radii's sum that no third atom bridges at over 80°. Formation energies have the Fermi level at the method's own valence edge, and exchange atoms with black As and O₂ molecules. They leave out what the glass itself gained, where undoing the defect shows a gain. An atom's spin or share is that in its Voronoi cell.", "charges_tried": ["+1", "0", "−1"], "site": "4 of 6", "place_angstrom": [4.08, 3.5, 6.29], "bonds_of_the_O_that_was_there_in_r2scan": "Zr at 2.16, Zr at 2.20, Zr at 2.20, Zr at 2.23 Å", "the_host_cells_atoms_by_number_of_bonds_in_r2scan": {"O": {"2": 1, "3": 39, "4": 31, "5": 1}, "Zr": {"5": 1, "6": 10, "7": 18, "8": 6, "9": 1}}, "structure_before_relaxing_made_from_the_r2scan_host": {"lattice_angstrom": [[11.041, -0.107, 0.122], [-0.105, 10.782, 0.028], [0.122, 0.026, 10.953]], "positions_angstrom": {"O1": [5.51, 8.08, 8.32], "O2": [8.86, 9.59, 6.84], "O3": [7.61, 2.28, 3.08], "O4": [1.16, 2.98, 8.62], "O5": [11.15, 0.5, 3.02], "O6": [10.38, 8.75, 3.16], "O7": [1.52, 3.02, 2.98], "O8": [6.47, 6.99, 5.69], "O9": [3.62, 4.67, 4.07], "O10": [1.68, 5.75, 6.64], "O11": [10.13, 2.62, 3.97], "O12": [0.01, 10.02, 5.31], "O13": [8.97, 2.96, 6.81], "O14": [3.44, 6.19, 1.74], "O15": [5.95, 10.81, 1.0], "O16": [10.96, 1.45, 0.61], "O17": [1.36, 7.7, 2.43], "O18": [6.65, 10.37, 7.87], "O19": [3.98, 9.47, 10.57], "O20": [6.3, 4.5, 7.44], "O21": [0.98, 7.93, 10.6], "O22": [0.72, 5.46, 1.34], "O23": [4.55, 5.43, 10.55], "O24": [4.47, 9.23, 6.11], "O25": [5.47, 8.26, 1.84], "O26": [9.02, 11.32, 9.09], "O27": [6.74, 1.75, 6.03], "O28": [7.2, 5.17, 1.77], "O29": [3.93, 6.95, 5.13], "O30": [5.68, 6.32, 3.46], "O31": [2.52, 0.99, 10.52], "O32": [7.64, -1.32, 10.39], "O33": [5.76, 2.84, 0.75], "O34": [9.82, 8.29, 8.94], "O35": [1.56, 7.88, 5.03], "O36": [2.75, 9.08, 8.3], "O37": [1.91, 10.08, 1.52], "O38": [7.22, 4.72, 9.86], "O39": [0.88, 5.55, 4.19], "O40": [8.94, 8.22, 0.98], "O41": [7.56, 8.13, 3.37], "O42": [6.88, 9.59, 5.28], "O43": [6.84, 4.45, 4.73], "O44": [9.06, 0.79, 5.12], "O45": [0.67, 7.89, 7.31], "O46": [8.34, 10.53, 2.71], "O47": [5.5, -0.41, 3.36], "O48": [9.83, 6.15, 10.54], "O49": [5.21, 0.97, 9.47], "O50": [3.99, 3.34, 8.91], "O51": [4.86, 1.91, 4.15], "O52": [9.47, 3.35, 9.7], "O53": [9.57, 6.08, 2.7], "O54": [1.84, 5.56, 9.3], "O55": [7.26, 2.23, 8.6], "O56": [9.19, 7.46, 5.36], "O57": [6.47, 7.07, 10.67], "O58": [8.13, 1.59, 0.54], "O59": [2.18, 0.72, 4.27], "O60": [10.13, 5.5, 7.65], "O61": [3.83, 1.21, 1.72], "O62": [4.37, 0.84, 7.04], "O63": [9.39, 4.86, 4.84], "O64": [3.43, 8.74, 3.34], "O65": [2.5, 3.34, 0.59], "O66": [1.54, 2.87, 5.88], "O67": [10.7, 0.94, 7.19], "O68": [9.55, 3.51, 1.63], "O69": [7.68, 6.7, 8.24], "O70": [0.52, 10.59, 9.18], "O71": [4.08, 5.98, 7.49], "Zr72": [10.72, 9.62, 7.65], "Zr73": [2.8, 7.58, 6.77], "Zr74": [7.3, 9.25, 1.59], "Zr75": [3.0, 2.78, 4.47], "Zr76": [8.45, 4.33, 8.25], "Zr77": [0.15, 6.69, 9.0], "Zr78": [5.44, 2.51, 7.7], "Zr79": [7.26, 0.61, 10.04], "Zr80": [8.38, 7.53, 10.12], "Zr81": [1.66, 1.44, 1.62], "Zr82": [7.89, 3.7, 0.48], "Zr83": [10.78, 4.38, 3.03], "Zr84": [10.85, 1.71, 9.5], "Zr85": [5.32, 11.05, 5.41], "Zr86": [4.04, 9.83, 1.67], "Zr87": [5.87, 1.57, 2.38], "Zr88": [5.1, 5.24, 5.52], "Zr89": [5.41, 8.26, 4.19], "Zr90": [10.85, 6.29, 5.84], "Zr91": [1.23, 9.45, 3.61], "Zr92": [1.96, 9.71, 10.28], "Zr93": [7.88, 6.15, 3.91], "Zr94": [2.4, 4.1, 7.58], "Zr95": [9.0, 9.47, 4.52], "Zr96": [2.4, 5.25, 0.23], "Zr97": [5.48, 6.19, 1.32], "Zr98": [2.59, 6.54, 3.58], "Zr99": [8.26, 3.01, 4.91], "Zr100": [0.26, 1.38, 5.06], "Zr101": [9.49, 1.45, 2.2], "Zr102": [7.15, 8.35, 7.05], "Zr103": [4.1, 2.28, 10.67], "Zr104": [10.69, 7.28, 1.55], "Zr105": [8.44, 0.9, 7.16], "Zr106": [4.62, 9.93, 8.41], "Zr107": [5.67, 6.0, 8.92], "As108": [4.08, 3.5, 6.29]}}, "gap_in_hse06_ev": 4.98, "gap_in_r2scan_ev": 3.82, "levels": [{"charges": "+1/0", "above_valence_edge_in_hse06_ev": 4.04, "below_conduction_edge_in_hse06_ev": 0.93, "above_valence_edge_in_r2scan_ev": 3.16, "notes_on_hse06": ["Here a carrier lies mainly on the film's atoms beyond the defect's first neighbours at charge 0, in a trap that the film has anyway or that the defect made."]}, {"charges": "0/−1", "above_valence_edge_in_hse06_ev": 3.62, "below_conduction_edge_in_hse06_ev": 1.36, "above_valence_edge_in_r2scan_ev": 3.05, "notes_on_hse06": ["Here a carrier lies mainly on the film's atoms beyond the defect's first neighbours at charge 0, in a trap that the film has anyway or that the defect made."]}, {"charges": "+1/−1", "above_valence_edge_in_hse06_ev": 3.83, "below_conduction_edge_in_hse06_ev": 1.15, "above_valence_edge_in_r2scan_ev": 3.11}], "vertical_levels": [{"from_charge": "−1", "to_charge": "0", "above_valence_edge_in_hse06_ev": 1.64, "below_conduction_edge_in_hse06_ev": 3.34}], "states_in_hse06": [{"charge": "+1", "unpaired_electrons": 0, "carriers": "on or beside the defect", "lowest_of_the_charges_tried_at_fermi_levels": "below 3.83 eV", "formation_energy_in_r2scan_ev": 5.12, "correction_included_in_hse06_ev": 0.22, "bonds_of_the_added_As": "O at 2.06, O at 2.15, Zr at 2.70, Zr at 2.83 Å", "new_bonds_between_anions": ["O62–As108 at 2.06 Å", "O66–As108 at 2.15 Å"], "unpaired_electrons_tried_in_either_method": [0, 2], "starts": {"HSE06": 1, "r²SCAN": 16}, "largest_force_ev_per_angstrom": 0.03, "relaxed_positions_of_atoms_that_moved_over_0.15_angstrom": {"O1": [5.68, 7.98, 8.26], "O2": [8.88, 9.75, 6.62], "O4": [1.05, 3.12, 8.62], "O9": [3.68, 4.53, 4.63], "O10": [1.57, 5.84, 6.85], "O14": [3.5, 5.83, 1.99], "O18": [6.84, 10.28, 8.06], "O20": [6.15, 4.38, 7.35], "O23": [4.48, 5.62, 10.61], "O24": [4.24, 9.26, 5.9], "O34": [9.38, 8.34, 8.54], "O36": [2.97, 9.05, 8.36], "O38": [7.09, 4.53, 9.83], "O42": [6.76, 9.59, 5.4], "O45": [0.73, 8.07, 7.46], "O48": [9.9, 6.24, 10.43], "O49": [5.36, 0.98, 9.62], "O50": [4.11, 3.39, 8.99], "O59": [2.15, 0.68, 3.84], "O62": [4.62, 0.6, 7.34], "O66": [1.53, 2.87, 5.72], "O69": [7.66, 6.44, 8.28], "Zr75": [3.02, 2.68, 4.26], "Zr77": [0.29, 6.64, 8.91], "Zr78": [5.56, 2.42, 7.87], "Zr88": [5.26, 5.36, 5.6], "Zr102": [7.48, 8.29, 7.1], "Zr106": [4.86, 9.76, 8.69], "As108": [2.9, 1.55, 6.7]}}, {"charge": "0", "unpaired_electrons": 1, "carriers": "some trapped elsewhere in the film", "formation_energy_in_r2scan_ev": 8.29, "bonds_of_the_added_As": "O at 2.06, O at 2.18, Zr at 2.73, Zr at 2.88 Å", "new_bonds_between_anions": ["O62–As108 at 2.06 Å"], "atoms_with_most_spin": [{"atom": "Zr88", "spin": 0.23, "from_the_added_atom_angstrom": 4.6, "bonds": "O at 2.07, O at 2.09, O at 2.10, O at 2.17, O at 2.28, O at 2.29, O at 2.39 Å"}, {"atom": "Zr94", "spin": 0.17, "from_the_added_atom_angstrom": 2.9, "bonds": "O at 1.95, O at 2.09, O at 2.24, O at 2.29, O at 2.42, O at 2.48, As at 2.88 Å"}, {"atom": "Zr78", "spin": 0.13, "from_the_added_atom_angstrom": 3.0, "bonds": "O at 2.00, O at 2.05, O at 2.13, O at 2.15, O at 2.22, O at 2.36 Å"}], "other_minima": [{"uncorrected_energy_over_this_in_hse06_ev": 0.71, "unpaired_electrons": 1, "carriers": "on or beside the defect"}, {"uncorrected_energy_over_this_in_hse06_ev": 0.92, "unpaired_electrons": 1, "carriers": "on or beside the defect"}], "unpaired_electrons_tried_in_either_method": [1], "starts": {"HSE06": 3, "r²SCAN": 19}, "largest_force_ev_per_angstrom": 0.008, "relaxed_positions_of_atoms_that_moved_over_0.15_angstrom": {"O1": [5.65, 7.98, 8.22], "O2": [8.88, 9.74, 6.64], "O9": [3.64, 4.61, 4.34], "O10": [1.58, 5.83, 6.8], "O14": [3.47, 5.98, 1.89], "O18": [6.84, 10.26, 8.07], "O23": [4.5, 5.57, 10.58], "O24": [4.2, 9.24, 5.86], "O34": [9.47, 8.33, 8.59], "O36": [2.96, 9.04, 8.37], "O38": [7.13, 4.58, 9.86], "O42": [6.74, 9.56, 5.42], "O45": [0.74, 8.06, 7.42], "O49": [5.33, 0.97, 9.61], "O50": [4.11, 3.41, 8.97], "O59": [2.15, 0.68, 3.83], "O62": [4.62, 0.56, 7.33], "O69": [7.68, 6.48, 8.28], "Zr75": [3.02, 2.71, 4.32], "Zr85": [5.14, 11.08, 5.39], "Zr102": [7.46, 8.26, 7.06], "Zr106": [4.86, 9.75, 8.7], "As108": [2.85, 1.45, 6.74]}}, {"charge": "−1", "unpaired_electrons": 0, "lowest_of_the_charges_tried_at_fermi_levels": "above 3.83 eV", "formation_energy_in_r2scan_ev": 11.34, "correction_included_in_hse06_ev": -0.06, "bonds_of_the_added_As": "Zr at 2.50, Zr at 2.52, Zr at 2.52, Zr at 2.70, Zr at 2.79 Å", "unpaired_electrons_tried_in_either_method": [0], "starts": {"HSE06": 1, "r²SCAN": 9}, "largest_force_ev_per_angstrom": 0.032, "relaxed_positions_of_atoms_that_moved_over_0.15_angstrom": {"O1": [5.68, 8.0, 8.24], "O3": [7.6, 2.39, 2.94], "O4": [1.3, 3.04, 8.55], "O7": [1.28, 3.01, 2.56], "O9": [3.6, 4.81, 3.82], "O10": [1.6, 5.83, 6.84], "O11": [9.99, 2.59, 3.86], "O14": [3.42, 6.39, 1.74], "O16": [10.91, 1.35, 0.46], "O18": [6.82, 10.3, 8.05], "O21": [0.87, 8.07, 10.56], "O24": [4.12, 9.24, 5.92], "O26": [9.15, 11.21, 9.02], "O33": [5.75, 2.83, 0.89], "O34": [9.65, 8.27, 8.76], "O36": [2.96, 8.97, 8.4], "O38": [7.27, 4.56, 9.96], "O42": [6.88, 9.36, 5.42], "O45": [0.75, 8.06, 7.4], "O47": [5.34, -0.33, 3.58], "O49": [5.42, 0.96, 9.59], "O50": [4.28, 3.42, 9.06], "O51": [4.62, 2.11, 3.87], "O52": [9.67, 3.3, 9.53], "O54": [1.82, 5.71, 9.53], "O55": [7.46, 2.17, 8.6], "O59": [2.35, 0.56, 4.5], "O62": [4.5, 0.57, 7.3], "O66": [1.16, 2.99, 5.2], "O69": [7.71, 6.49, 8.34], "O70": [0.66, 10.58, 9.04], "Zr75": [2.76, 3.06, 3.95], "Zr78": [5.61, 2.33, 7.8], "Zr79": [7.45, 0.55, 10.02], "Zr81": [1.62, 1.39, 1.32], "Zr82": [7.73, 3.69, 0.7], "Zr84": [10.91, 1.74, 9.32], "Zr85": [4.12, 11.26, 5.3], "Zr89": [5.39, 8.36, 4.35], "Zr94": [2.53, 4.4, 7.97], "Zr96": [2.43, 5.26, 0.38], "Zr102": [7.38, 8.23, 7.06], "Zr106": [4.85, 9.82, 8.61], "As108": [3.77, 3.06, 6.23]}}]}